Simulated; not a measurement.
{"compound": "Ir(C5H7O3)3", "formula": "C15H21IrO9", "g_per_mol": 537.5, "ligands_with_charges_guessed_from_their_bond_lengths": {"C5H7O3": "COC(=O)C=C(C)[O-], bound by 2 O in the start"}, "crystal": "This packing is hypothetical. The start is the measured structure of Al(C5H7O3)3 (at 293 K, Neelgund et al., 2009, doi:10.1107/S1600536809049812; COD 2224525), with its Al replaced by Ir. A real crystal of the compound, if there is one, may pack or join in another way, which would probably make it less volatile. As it's used here, it's in P-1 and is made of molecules, with 2 C15H21IrO9 in a primitive cell.", "method": "Plane-wave PAW DFT in VASP 6.6.1, at 520 eV, without spin–orbit coupling. rev-vdW-DF2 relaxed the crystal, with its cell and in its starting symmetry unless a mode at Γ proved clearly unstable, and the free molecule. r²SCAN-D4, r²SCAN+rVV10 and, in all but the dearest crystals, PBE0-D4 are single points on those structures. The compound is taken to stay this crystal and to evaporate whole: melting, other crystal forms, the loss of a ligand and decomposition weren't calculated, so a value doesn't show that it can be sublimed. Each molecule is in a cube that keeps it over 9 Å from its images, with a dipole correction. The crystal's k-mesh is 3×2×1 for its energies, in a primitive cell of 6.1×10.0×15.2 Å. PBE0's exact exchange is cut off at 7 Å in both phases. No larger or smaller molecule was tried in the vapour. Its vibrations weren't calculated, so it has no vapour pressure, and the crystal's stability is untested.", "known_errors": ["In a check against measurements, rev-vdW-DF2 met our marks for enthalpies and temperatures, but missed our mark for changes between like compounds. They're mostly halides, carbonyls, cyclopentadienyls and β-diketonates, with no amide or alkoxide. Some vibrations, single points and gases' shapes were redone after its first scores.", "On 69 measured crystals the enthalpy's mean error was 13% in rev-vdW-DF2, 13% in r²SCAN-D4, 19% in r²SCAN+rVV10 and 11% in PBE0-D4, with biases of +8%, +3%, +17% and +3%. Part of that is the measurements', as two of one compound differ by 13% on average, in the 39 that have several. In rev-vdW-DF2 the change between 92 like pairs was off by 14 kJ/mol (81% of its mean size), with the right sign in 40 of the 53 changes of 10 kJ/mol or more.", "On 29, the kelvins at which a measured pressure is reached were off by 8%, 12%, 8% and 12%, in that order of methods, and the pressures by a mean 1.0, 1.6, 1.0 and 1.7 powers of ten. For the 16 metal-organics, hypothetical packings included, log10 of the calculated pressure over the measured one averaged +1.2, +1.9, +0.1 and +2.4, and 9 M(acac)3's entropies of sublimation were 12 to 20% too high, which r²SCAN+rVV10's high enthalpies offset.", "Hypothetical packings were off by 24% in 25 enthalpies and 15% in 6 temperatures, in rev-vdW-DF2. The worst temperature, ZrBr4's, was off by -44%.", "A second DFT program, our DFT code, repeated 44 early crystals' static energies on the same structures. It differed by a mean 1.5% in r²SCAN+rVV10, but was always lower in rev-vdW-DF2: by 4 to 7% for compounds with carbon, and by up to 18% for halides.", "In small crystals, 680 eV (six tested) or finer grids (five) moved the static energies by 0.6% at most. Another 3 Å on the least vacuum and the mesh's least repeat (eleven) moved them by up to 0.3%, or 2% in SbI3. A larger cell for the vibrations moved six crystals' entropies by up to 1.6%, and their lowest optical modes by up to 7%, but in 39 whose first cell had forces of over 0.04 eV/Å it moved the entropy by up to 6%, and in 17 of those a low mode by 10 to 58%. ", "For a random 30 early molecules of over 35 atoms, a longer search of the gas's shapes, from another seed, gained at most 0.6 kJ/mol (0.3% of the static energy). "], "spin": {"net_unpaired_electrons": "0", "about": "No other spin of the crystal's own molecule was calculated."}, "sublimation": [{"change": "Ir(C5H7O3)3, crystal → Ir(C5H7O3)3, gas", "static_energy_kJ_per_mol": {"rev-vdW-DF2": 141.1, "r²SCAN-D4": 131.4, "r²SCAN+rVV10": 148.5, "PBE0-D4": 128.8, "range": "19.7 kJ/mol, 14% of their mean size"}, "enthalpy_at_298_K_kJ_per_mol_guessed_as_2RT_less": {"rev-vdW-DF2": 136.2, "r²SCAN-D4": 126.4, "r²SCAN+rVV10": 143.5, "PBE0-D4": 123.8, "range": "19.7 kJ/mol, 15% of their mean size"}}], "parts_of_the_first_static_energy_kJ_per_mol": {"parting_the_rigid_molecules_in_rev-vdW-DF2": 150.5, "their_relaxing_in_the_gas_in_rev-vdW-DF2": -9.3, "the_D4_term_of_r²SCAN-D4": 81.9, "the_D4_term_of_PBE0-D4": 136.2}, "in_rev-vdW-DF2": {"mean_bonds_Å": {"relaxed_crystal": {"Ir–O": 2.025}, "gas": {"Ir–O": 2.025}}, "crystal": {"density_g_per_cm3": 1.973, "short_contacts_between_molecules_Å": {"O···H": 2.33, "H···H": 2.05, "C···H": 2.84}, "space_group": "P-1", "hall_symbol": "-P 1", "cell_Å_and_degrees": [6.073, 10.008, 15.158, 90.123, 91.623, 100.67], "fractional_sites": "Ir 0.6152 0.3475 0.2565; O 0.0655 0.7127 0.2939; O 0.7976 0.0617 0.4283; O 0.8999 0.1952 0.0414; O 0.8702 0.4995 0.2975; O 0.7696 0.2102 0.3200; O 0.8059 0.3223 0.1513; O 0.4554 0.4696 0.1830; O 0.4291 0.3810 0.3593; O 0.3643 0.1919 0.2255; C 0.8853 0.6196 0.2672; C 0.6989 0.1614 0.3939; C 0.7564 0.2138 0.1049; C 0.7368 0.6703 0.2079; C 0.5307 0.1991 0.4460; C 0.5665 0.1086 0.1096; C 0.5392 0.5969 0.1702; C 0.4127 0.3035 0.4284; C 0.3851 0.1038 0.1646; C 0.2305 0.6653 0.3510; C 0.9575 0.0120 0.3731; C 0.0990 0.2991 0.0333; C 0.3995 0.6651 0.1072; C 0.2488 0.3370 0.4940; C 0.1889 0.9878 0.1566; H 0.7850 0.7771 0.1902; H 0.4912 0.1396 0.5055; H 0.5609 0.0249 0.0629; H 0.3769 0.7481 0.3516; H 0.2721 0.5706 0.3256; H 0.1667 0.6489 0.4181; H 0.8668 0.9512 0.3184; H 0.0414 0.9485 0.4167; H 0.0791 0.0963 0.3466; H 0.2075 0.2534 0.9904; H 0.1805 0.3268 0.0980; H 0.0544 0.3899 0.0017; H 0.2251 0.6492 0.1291; H 0.3963 0.6183 0.0410; H 0.4642 0.7746 0.1021; H 0.0995 0.3596 0.4583; H 0.3242 0.4284 0.5328; H 0.1994 0.2532 0.5403; H 0.2036 0.9116 0.2079; H 0.1780 0.9377 0.0917; H 0.0332 0.0260 0.1678"}, "gas": {"Ir(C5H7O3)3": {"search": "The learned potential OrbMol-v2 relaxed 32 shaken starts, with any groups turned, and no other isomer tried. DFT relaxed the shape that it has in the crystal's start, and the potential's lowest. They ended within 0.3 kJ/mol.", "ligand_atoms_at_bonding_distance": "Ir has 6 O", "dipole_D": 2.48, "structure_Å": "Ir -0.108 0.155 0.144; O 3.037 -2.018 1.792; O -2.484 -2.874 -1.442; O 1.658 1.722 -3.286; O 1.235 -1.284 0.678; O -0.996 -1.244 -1.046; O 1.116 0.585 -1.430; O 0.754 1.632 1.201; O -1.192 -0.265 1.784; O -1.542 1.472 -0.356; C 2.197 -1.004 1.469; C -1.930 -1.981 -0.585; C 0.783 1.480 -2.278; C 2.517 0.235 2.063; C -2.476 -2.001 0.716; C -0.388 2.264 -2.318; C 1.821 1.433 1.910; C -2.103 -1.188 1.784; C -1.442 2.227 -1.406; C 2.741 -3.304 1.210; C -1.957 -2.882 -2.784; C 2.872 0.944 -3.279; C 2.301 2.672 2.620; C -2.792 -1.339 3.115; C -2.627 3.138 -1.596; H 3.396 0.233 2.705; H -3.270 -2.727 0.879; H -0.454 2.965 -3.148; H 3.518 -3.974 1.593; H 2.780 -3.251 0.113; H 1.744 -3.649 1.518; H -2.098 -1.902 -3.262; H -2.530 -3.654 -3.309; H -0.886 -3.130 -2.780; H 3.435 1.288 -4.153; H 2.647 -0.129 -3.360; H 3.442 1.123 -2.356; H 3.210 2.485 3.205; H 1.508 3.041 3.288; H 2.499 3.465 1.883; H -3.268 -0.386 3.391; H -2.047 -1.567 3.893; H -3.551 -2.131 3.098; H -3.546 2.537 -1.669; H -2.528 3.760 -2.494; H -2.733 3.788 -0.714"}}}, "run_times": ["r²SCAN single point on a molecule, to choose its spin, in VASP (46 atoms): 88 s on 16 vCPUs (AMD EPYC).", "rev-vdW-DF2 relaxation of a crystal and its cell in VASP (92 atoms): 2,084 s on 16 vCPUs (AMD EPYC).", "single points on a crystal, up to r²SCAN+rVV10, in VASP (92 atoms): 506 s on 16 vCPUs (AMD EPYC).", "single points on a crystal, up to PBE0, in VASP (92 atoms): 2,853 s on 16 vCPUs (AMD EPYC).", "rev-vdW-DF2 single point on a molecule in its crystal's shape, in VASP (46 atoms): 289 s on 16 vCPUs (AMD EPYC).", "a search of a molecule's shapes, with the learned potential OrbMol-v2 (46 atoms): 204 s on 8 vCPUs (AMD EPYC).", "rev-vdW-DF2 relaxation of a molecule in VASP, 2 runs (46 atoms): 2,117 to 2,992 s each on 16 vCPUs (AMD EPYC, Intel Xeon).", "single points on a molecule, up to r²SCAN+rVV10, in VASP (46 atoms): 546 s on 16 vCPUs (AMD EPYC).", "single points on a molecule, up to PBE0, in VASP (46 atoms): 725 s on 16 vCPUs (AMD EPYC)."]}